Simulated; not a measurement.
{"formula": "Dy2O3", "space_group": "Ia-3", "property": "a dopant's or impurity's charge states, levels and formation energy", "of": {"defect": "Cu on Dy's site", "site": ["Dy", "8a", 0, 0, 0]}, "series": ["Guests on Dy's site in Dy2O3 (Ia-3)", "Cu on Dy's site in different crystals"], "results": {"r²SCAN": {"method": {"name": "r²SCAN supercell at one k-point, searched from several starting structures in PBEsol, with more supplied afterwards, corrected for its size, and set against HSE06's band edges, with the energies of the states that are stable or nearly so from a larger supercell of 160 atoms", "program": "VASP 6.6.1 for the supercells and the alignment of the band edges, and our DFT code for the host's permittivities, gap in HSE06 and competing phases, with our own scripts for the search, the relaxations and the size correction", "known_error": "As it's run here, against 45 measured levels of 3d metals on a site (19 in Si or Ge), this method was 0.21 eV off on average, or 17% of the gap (101% at worst), and mostly too high, where guessing mid-gap is 24% off. Any that it didn't find in the gap (8) count as at its edge. That missed our pass mark, since it often mistook the change from one guest to another. As it's run here, 30 levels of 3d metals were 0.19 eV from measured ones on average, or 22% of their mean depth, and mostly too high. Any that it didn't find in the gap (1) count as at its edge. The tests of the method as it's run here weren't blind: the calculation, and our rules for which values count, were refined after results on those cases had been seen, though nothing was fitted to them. With earlier builds and no larger supercell, a blind test passed our mark on 28 levels of Ti to Cu, nearly all in tetrahedral semiconductors, whose depths were 0.18 eV from measured ones on average (21% of the mean depth), though both in gaps of over 3.5 eV were 0.8 eV too high. Formation energies were checked only for 8 interstitial 3d metals in Si, and were 0.43 eV (16%) from measured ones on average, and mostly too low.", "formation_energies": "They are VASP's, all lowered by 0.25 eV, which is our DFT code's difference from it on single points at a charge of −1, each with its own elements. That is because VASP's PAW files here are lighter. For these runs in our DFT code, VASP's structures were stretched evenly by 0.67% in length, to its own lattice for this crystal."}, "values": {"host_band_gap_in_HSE06_eV": 5.45, "stable_charges": [2, 1, 0, -1, -2], "transition_levels": [{"charges": "+2/+1", "above_valence_band_eV": 0.54, "below_conduction_band_eV": 4.91}, {"charges": "+1/0", "above_valence_band_eV": 0.92, "below_conduction_band_eV": 4.54}, {"charges": "0/-1", "above_valence_band_eV": 2.18, "below_conduction_band_eV": 3.27}, {"charges": "-1/-2", "above_valence_band_eV": 3.27, "below_conduction_band_eV": 2.19}], "formation_energy_with_fermi_level_at_valence_band_top_eV": {"+2": 0.78, "+1": 1.32, "0": 2.23, "-1": 4.41, "-2": 7.68, "-3": 13.56, "-4": 19.41}, "formation_energy_with_fermi_level_in_mid_gap_eV": 1.69, "growth_for_these_energies": {"favours_the_defect": "most", "chemical_potentials_from_elements_at_0_K_eV": {"Cu": -0.51, "Dy": -7.83}, "in_equilibrium_with": ["O₂ gas at 1000 K and 1 bar", "solid DyCu₂O₄ from the Materials Project"]}, "unpaired_electrons_outside_4f_shells": {"+2": 0, "+1": 1, "0": 2, "-1": 1, "-2": 0}}, "bader_charges": {"method": "Bader's partition of r²SCAN's density in our DFT code, on VASP's structures and spins, in units of e. They are usually much smaller than formal charges. For these runs in our DFT code, VASP's structures were stretched evenly by 0.67% in length, to its own lattice for this crystal.", "by_the_cell's_charge": {"+2": {"guest": 1.47, "atom_that_it_replaces": 2.17, "nearest_neighbours": [{"element": "O", "count": 6, "mean_charge": -1.17, "in_the_perfect_crystal": -1.44}]}, "+1": {"guest": 1.41, "atom_that_it_replaces": 2.17, "nearest_neighbours": [{"element": "O", "count": 6, "mean_charge": -1.23, "in_the_perfect_crystal": -1.44}]}, "0": {"guest": 1.37, "atom_that_it_replaces": 2.17, "nearest_neighbours": [{"element": "O", "count": 6, "mean_charge": -1.32, "in_the_perfect_crystal": -1.44}]}, "−1": {"guest": 1.19, "atom_that_it_replaces": 2.17, "nearest_neighbours": [{"element": "O", "count": 6, "mean_charge": -1.39, "in_the_perfect_crystal": -1.44}]}, "−2": {"guest": 0.6, "atom_that_it_replaces": 2.17, "nearest_neighbours": [{"element": "O", "count": 2, "mean_charge": -1.37, "in_the_perfect_crystal": -1.44}]}}}, "second_code": {"method": "Our DFT code repeated the stable states in r²SCAN as single points on VASP's structures and spins, with its own PAW files and its own energies of the elements. It then searched each for a lower electronic state, with the spin free and the atoms held. The structures, the band edges, any change in a larger supercell and any hydrogen-like estimate are taken from the first calculation, so those aren't checked. For these runs in our DFT code, VASP's structures were stretched evenly by 0.67% in length, to its own lattice for this crystal.", "levels_above_valence_band": {"(+2/+1)": {"VASP_eV": 0.54, "dft_eV": 0.57, "difference_as_percent_of_the_gap": 0.6}, "(+1/0)": {"VASP_eV": 0.92, "dft_eV": 0.94, "difference_as_percent_of_the_gap": 0.5}, "(0/−1)": {"VASP_eV": 2.18, "dft_eV": 2.19, "difference_as_percent_of_the_gap": 0.2}, "(−1/−2)": {"VASP_eV": 3.27, "dft_eV": 3.23, "difference_as_percent_of_the_gap": -0.6}}, "formation_energy_from_the_elements_in_mid_gap": {"VASP_eV": 9.26, "dft_eV": 9.01, "difference_as_percent": -2.7}, "search_by_charge": {"+2": "It found no state more than 0.05 eV lower.", "+1": "It found no state more than 0.05 eV lower.", "0": "It found no state more than 0.05 eV lower.", "−1": "It found no state more than 0.05 eV lower.", "−2": "It found no state more than 0.05 eV lower."}}, "g0w0": {"method": "Our DFT code ran G₀W₀ from r²SCAN, without spin–orbit coupling, on the host's own cell, with a k-mesh of 2×2×2, and on the defect's closed shells, with the supercell's 80 sites and one k-point. A closed shell's quasiparticle gives the level with the atoms held, and our own code corrects that for the cell's size, taking its charge as a point. VASP's energy of the relaxation that follows is added where an electron leaves, and subtracted where one arrives. A level that takes several electrons at once is the mean of its steps. These levels weren't converged in the cell's size or checked against measurements, and a d or f level can depend strongly on the functional from which G₀W₀ starts.", "host's_gap_eV": 5.9, "levels": {"(+2/+1)": {"r²SCAN's_level_as_percent_of_HSE06's_gap": 10, "doubt": "Our DFT code warned of this quasiparticle, or it mixes several of r²SCAN's orbitals.", "G₀W₀'s_level_above_its_valence_band_eV": 0.52, "as_percent_of_its_gap": 9, "steps": [{"from_charge": 2, "to_charge": 1, "G₀W₀'s_level_with_the_atoms_held_eV": 1.08, "r²SCAN's_relaxation_energy_eV": 0.55, "change_in_a_larger_supercell_eV": -0.01}]}, "(−1/−2)": {"r²SCAN's_level_as_percent_of_HSE06's_gap": 60, "G₀W₀'s_level_above_its_valence_band_eV": 3.55, "as_percent_of_its_gap": 60, "steps": [{"from_charge": -2, "to_charge": -1, "G₀W₀'s_level_with_the_atoms_held_eV": 2.09, "r²SCAN's_relaxation_energy_eV": 1.5, "change_in_a_larger_supercell_eV": -0.04}]}}}}, "HSE06": {"method": {"name": "HSE06 supercell at one k-point, with the atoms relaxed from where r²SCAN left them after a search in PBEsol, and also from where the other hybrid did, and from the structures that were supplied afterwards, and corrected for its size, with r²SCAN's changes of energy in a larger supercell of 160 atoms", "program": "Our DFT code, after the semilocal runs in VASP 6.6.1, with our own scripts for the search, the relaxations and the size correction", "known_error": "As it's run here, against 45 measured levels of 3d metals on a site (19 in Si or Ge), this method was 0.18 eV off on average, or 16% of the gap (101% at worst), where guessing mid-gap is 24% off. Any that it didn't find in the gap (7) count as at its edge. That missed our pass mark, since it often mistook the change from one guest to another. As it's run here, 30 levels of 3d metals were 0.18 eV from measured ones on average, or 21% of their mean depth. Any that it didn't find in the gap (5) count as at its edge. The tests of the method as it's run here weren't blind: the calculation, and our rules for which values count, were refined after results on those cases had been seen, though nothing was fitted to them."}, "values": {"host_band_gap_eV": 5.46, "stable_charges": [2, 0, -1, -2], "transition_levels": [{"charges": "+2/0", "above_valence_band_eV": 0.64, "below_conduction_band_eV": 4.82}, {"charges": "0/-1", "above_valence_band_eV": 1.72, "below_conduction_band_eV": 3.75}, {"charges": "-1/-2", "above_valence_band_eV": 3.6, "below_conduction_band_eV": 1.87}], "capture_of_a_carrier": {"charge_before": -2, "captures": "hole", "zero_phonon_line_eV": 3.6, "relaxation_energy_eV": 1.85, "mean_phonon_energy_meV": 35, "huang_rhys_factor": 52.8, "classical_barrier_to_nonradiative_capture_eV": 0.41, "emission_peak_if_radiative_eV": 1.75, "emission_width_at_300_K_eV": 0.78}, "further_charges_may_be_stable": true}}, "DD-RSH-CAM": {"method": {"name": "DD-RSH-CAM supercell at one k-point, with the atoms relaxed from where r²SCAN left them after a search in PBEsol, and also from where the other hybrid did, and from the structures that were supplied afterwards, and corrected for its size, with r²SCAN's changes of energy in a larger supercell of 160 atoms", "program": "Our DFT code, after the semilocal runs in VASP 6.6.1, with our own scripts for the search, the relaxations and the size correction", "known_error": "As it's run here, against 42 measured levels of 3d metals on a site (19 in Si or Ge), this method was 0.23 eV off on average, or 19% of the gap (89% at worst), where guessing mid-gap is 24% off. Any that it didn't find in the gap (7) count as at its edge. That missed our pass mark, since it often mistook the change from one guest to another. It gave no value for 3 more. As it's run here, 27 levels of 3d metals were 0.44 eV from measured ones on average, or 51% of their mean depth. We count that as a miss. Any that it didn't find in the gap (7) count as at its edge. It gave no value for 3 more, which may be the harder ones. The tests of the method as it's run here weren't blind: the calculation, and our rules for which values count, were refined after results on those cases had been seen, though nothing was fitted to them."}, "values": {"host_band_gap_eV": 6.73, "stable_charges": [2, 1, 0, -1, -2], "transition_levels": [{"charges": "+2/+1", "above_valence_band_eV": 1.45, "below_conduction_band_eV": 5.28}, {"charges": "+1/0", "above_valence_band_eV": 1.82, "below_conduction_band_eV": 4.9}, {"charges": "0/-1", "above_valence_band_eV": 2.1, "below_conduction_band_eV": 4.62}, {"charges": "-1/-2", "above_valence_band_eV": 5.65, "below_conduction_band_eV": 1.07}], "capture_of_a_carrier": {"charge_before": 0, "captures": "electron", "zero_phonon_line_eV": 4.62, "relaxation_energy_eV": 1.41, "mean_phonon_energy_meV": 62, "huang_rhys_factor": 22.9, "classical_barrier_to_nonradiative_capture_eV": 1.82, "emission_peak_if_radiative_eV": 3.21, "emission_width_at_300_K_eV": 0.76}, "further_charges_may_be_stable": true}}}, "formation_energy_from_the_elements_in_mid_gap": {"about": "The guest comes from its element at 0 K, and any atom that it replaces returns to its own, so no compound limits their chemical potentials. The Fermi level is in the middle of HSE06's gap, and each method has its own lowest charge there. The elements have r²SCAN's structures and magnetic orders in each method, but for weak moments and moves worth under 0.05 eV, and any change that r²SCAN found in a larger supercell is added in each, unless the notes on HSE06 say otherwise. Unless it's noted otherwise, the r²SCAN and rev-vdW-DF2 values are VASP's, shifted by our DFT code's difference from it on single points in r²SCAN. The HSE06 value comes from the same code and supercells as its levels, with no dispersion forces. The rev-vdW-DF2 value comes from single points in VASP on r²SCAN's structures and spins, at each charge within 0.5 eV of the lowest in r²SCAN. HSE06's and rev-vdW-DF2's formation energies haven't been checked against measurements. The shift of VASP's values is 0.25 eV downwards. The 4f electrons of Dy are held in the core, in the metal too, which may move all these values alike by some tenths of an eV.", "r²SCAN": {"program": "VASP, shifted towards our DFT code", "charge": -1, "energy_eV": 9.01}, "HSE06": {"no_value": "It isn't settled in this method."}, "rev-vdW-DF2": {"program": "VASP, shifted towards our DFT code", "charge": -1, "energy_eV": 8.8}, "agreement": {"on_the_sign": "they agree", "spread_eV": 0.21, "spread_as_percent_of_the_mean_size": 2}}, "explaining_quantities": {"about": "These are for the first supercell, and the charges that came out stable, except those whose energy is only an estimate. Each functional relaxes from the last one's structure, and stops once it's predicted to gain under 8 meV more (16 in r²SCAN, after its first step), so distances may be a few hundredths of an Å off its own minimum, or still the last one's. One k-point can split bonds that should be equal, by as much as 6% for a soft centre in a narrow gap, and so a splitting of that size doesn't show a real distortion. A guest's move off its site may be false too. Orbitals are Kohn–Sham ones at the supercell's one k-point, which misses the band edges, and count from that functional's own valence-band top with no correction for the cell's charge, so they aren't transition levels. The nearest atoms needn't all be bonded.", "host_band_edges_on_r²SCAN's_structure_with_the_mean_potentials_aligned": {"r²SCAN": {"valence_band_top_eV": 0.0, "conduction_band_bottom_eV": 4.52}, "HSE06": {"valence_band_top_eV": -0.75, "conduction_band_bottom_eV": 4.7}}, "host_static_permittivity_in_r²SCAN_principal_values": [12.7, 12.7, 12.7], "r²SCAN": {"moments_and_shares": "within VASP's atomic spheres", "nearest_atoms_of_the_replaced_atom_Å": {"O": [2.28, 2.28, 2.28, 2.28, 2.28, 2.28]}, "by_charge": {"+2": {"no_atom_moved_in_this_functional": true, "nearest_atoms_Å": {"O": [2.02, 2.02, 2.02, 2.02, 2.02, 2.02]}, "guest_off_its_site_Å": 0.0, "largest_move_of_a_host_atom_Å": 0.28, "the_cell's_moment_μB": 0, "highest_filled_orbital": {"eV": -0.1, "percent_on_the_guest": 1}, "lowest_empty_orbital": {"eV": 0.3, "percent_on_the_guest": 30}}, "+1": {"no_atom_moved_in_this_functional": true, "nearest_atoms_Å": {"O": [1.99, 1.99, 2.01, 2.01, 2.26, 2.26]}, "guest_off_its_site_Å": 0.0, "largest_move_of_a_host_atom_Å": 0.31, "the_cell's_moment_μB": 1, "moment_on_the_guest_μB": 0.4, "highest_filled_orbital": {"eV": -0.01, "percent_on_the_guest": 0}, "lowest_empty_orbital": {"eV": 0.52, "percent_on_the_guest": 32}}, "0": {"no_atom_moved_in_this_functional": true, "nearest_atoms_Å": {"O": [2.15, 2.15, 2.15, 2.16, 2.16, 2.17]}, "guest_off_its_site_Å": 0.0, "largest_move_of_a_host_atom_Å": 0.14, "the_cell's_moment_μB": 2, "moment_on_the_guest_μB": 0.88, "highest_filled_orbital": {"eV": 0.05, "percent_on_the_guest": 14}, "lowest_empty_orbital": {"eV": 1.37, "percent_on_the_guest": 50}}, "-1": {"nearest_atoms_Å": {"O": [2.1, 2.09, 2.3, 2.3, 2.36, 2.36]}, "guest_off_its_site_Å": 0.0, "largest_move_of_a_host_atom_Å": 0.2, "the_cell's_moment_μB": 1, "moment_on_the_guest_μB": 0.67, "highest_filled_orbital": {"eV": 1.28, "percent_on_the_guest": 63}, "lowest_empty_orbital": {"eV": 2.22, "percent_on_the_guest": 71}}, "-2": {"nearest_atoms_Å": {"O": [1.87, 1.87, 2.48, 3.07], "Dy": [2.95, 3.07]}, "guest_off_its_site_Å": 1.16, "largest_move_of_a_host_atom_Å": 0.33, "the_cell's_moment_μB": 0, "highest_filled_orbital": {"eV": 1.71, "percent_on_the_guest": 73}, "lowest_empty_orbital": {"eV": 4.98, "percent_on_the_guest": 5}}}}, "HSE06": {"moments_and_shares": "Hirshfeld's and Voronoi's, in our DFT code", "nearest_atoms_of_the_replaced_atom_Å": {"O": [2.28, 2.28, 2.28, 2.28, 2.28, 2.28]}, "by_charge": {"+2": {"nearest_atoms_Å": {"O": [1.92, 1.93, 2.02, 2.04, 2.1, 2.14]}, "guest_off_its_site_Å": 0.33, "largest_move_of_a_host_atom_Å": 0.85, "the_cell's_moment_μB": 2, "moment_on_the_guest_μB": 1.02, "highest_filled_orbital": {"eV": 0.02, "percent_on_the_guest": 2}, "lowest_empty_orbital": {"eV": 2.54, "percent_on_the_guest": 49}}, "0": {"nearest_atoms_Å": {"O": [2.09, 2.09, 2.09, 2.09, 2.09, 2.1]}, "guest_off_its_site_Å": 0.0, "largest_move_of_a_host_atom_Å": 0.21, "the_cell's_moment_μB": 2, "moment_on_the_guest_μB": 1.02, "highest_filled_orbital": {"eV": 0.17, "percent_on_the_guest": 2}, "lowest_empty_orbital": {"eV": 2.87, "percent_on_the_guest": 50}}, "-1": {"nearest_atoms_Å": {"O": [2.08, 2.08, 2.28, 2.28, 2.35, 2.35]}, "guest_off_its_site_Å": 0.0, "largest_move_of_a_host_atom_Å": 0.22, "the_cell's_moment_μB": 1, "moment_on_the_guest_μB": 0.77, "highest_filled_orbital": {"eV": 0.7, "percent_on_the_guest": 26}, "lowest_empty_orbital": {"eV": 4.19, "percent_on_the_guest": 74}}, "-2": {"nearest_atoms_Å": {"O": [1.87, 1.88, 2.52, 2.93], "Dy": [2.99, 3.1]}, "guest_off_its_site_Å": 1.09, "largest_move_of_a_host_atom_Å": 0.29, "the_cell's_moment_μB": 0, "highest_filled_orbital": {"eV": 1.69, "percent_on_the_guest": 65}, "lowest_empty_orbital": {"eV": 5.95, "percent_on_the_guest": 3}}}}, "DD-RSH-CAM": {"moments_and_shares": "Hirshfeld's and Voronoi's, in our DFT code", "nearest_atoms_of_the_replaced_atom_Å": {"O": [2.28, 2.28, 2.28, 2.28, 2.28, 2.28]}, "by_charge": {"+2": {"nearest_atoms_Å": {"O": [1.89, 1.9, 2.0, 2.02, 2.05, 2.09]}, "guest_off_its_site_Å": 0.33, "largest_move_of_a_host_atom_Å": 0.86, "the_cell's_moment_μB": 2, "moment_on_the_guest_μB": 1.33, "highest_filled_orbital": {"eV": 0.01, "percent_on_the_guest": 1}, "lowest_empty_orbital": {"eV": 5.23, "percent_on_the_guest": 63}}, "+1": {"nearest_atoms_Å": {"O": [1.92, 1.95, 2.09, 2.21, 2.34, 2.37]}, "guest_off_its_site_Å": 0.39, "largest_move_of_a_host_atom_Å": 1.21, "the_cell's_moment_μB": 1, "moment_on_the_guest_μB": 0.89, "highest_filled_orbital": {"eV": 0.28, "percent_on_the_guest": 8}, "lowest_empty_orbital": {"eV": 6.58, "percent_on_the_guest": 1}}, "0": {"nearest_atoms_Å": {"O": [2.07, 2.07, 2.07, 2.07, 2.07, 2.07]}, "guest_off_its_site_Å": 0.0, "largest_move_of_a_host_atom_Å": 0.23, "the_cell's_moment_μB": 2, "moment_on_the_guest_μB": 1.33, "highest_filled_orbital": {"eV": 0.2, "percent_on_the_guest": 2}, "lowest_empty_orbital": {"eV": 5.33, "percent_on_the_guest": 62}}, "-1": {"nearest_atoms_Å": {"O": [2.07, 2.07, 2.26, 2.26, 2.33, 2.33]}, "guest_off_its_site_Å": 0.0, "largest_move_of_a_host_atom_Å": 0.22, "the_cell's_moment_μB": 1, "moment_on_the_guest_μB": 0.9, "highest_filled_orbital": {"eV": 0.43, "percent_on_the_guest": 9}, "lowest_empty_orbital": {"eV": 7.1, "percent_on_the_guest": 2}}, "-2": {"nearest_atoms_Å": {"O": [2.14, 2.14, 2.21, 2.75, 2.86, 2.87]}, "guest_off_its_site_Å": 0.58, "largest_move_of_a_host_atom_Å": 0.26, "the_cell's_moment_μB": 0, "highest_filled_orbital": {"eV": 1.55, "percent_on_the_guest": 67}, "lowest_empty_orbital": {"eV": 7.23, "percent_on_the_guest": 3}}}}}, "structure": {"host": {"relaxed_in": "r²SCAN", "relaxed_by": "VASP 6.6.1", "cell": {"a": 10.599}, "sites": [["Dy", "8a", 0, 0, 0], ["Dy", "24d", 0.2823, 0, 0.25], ["O", "48e", 0.0986, 0.1412, 0.6295]], "starting_structure": "a calculated one from the Materials Project"}, "defect_in_r²SCAN": {"supercell_vectors_Å": [[0.0, 0.0, -10.599], [0.0, 10.599, 0.0], [10.599, 0.0, 0.0]], "the_16_nearest_atoms_from_the_guest_by_charge_Å": {"+2": [["O", -0.86, 1.32, 1.27], ["O", -1.32, -1.27, 0.86], ["O", 1.32, 1.27, -0.86], ["O", 0.86, -1.32, -1.27], ["O", -1.27, 0.86, -1.32], ["O", 1.27, -0.86, 1.32], ["Dy", -2.63, 2.26, 0.03], ["Dy", 2.26, 0.03, -2.63], ["Dy", -2.26, -0.03, 2.63], ["Dy", 2.63, -2.26, -0.03], ["Dy", 0.03, -2.63, 2.26], ["Dy", -0.03, 2.63, -2.26], ["Dy", 2.98, 0.05, 2.65], ["Dy", -2.98, -0.05, -2.65], ["Dy", 2.65, 2.98, 0.05], ["Dy", -2.65, -2.98, -0.05]], "+1": [["O", -1.26, 0.84, -1.29], ["O", 1.26, -0.85, 1.29], ["O", -1.32, -1.24, 0.86], ["O", 1.32, 1.24, -0.86], ["O", -1.0, 1.48, 1.38], ["O", 1.0, -1.48, -1.39], ["Dy", 0.02, -2.6, 2.24], ["Dy", -0.02, 2.6, -2.25], ["Dy", -2.26, 0.01, 2.63], ["Dy", 2.26, -0.01, -2.63], ["Dy", -2.63, 2.28, 0.05], ["Dy", 2.63, -2.28, -0.05], ["Dy", 2.97, 0.05, 2.63], ["Dy", -2.97, -0.05, -2.63], ["Dy", 2.64, 2.97, 0.05], ["Dy", -2.63, -2.97, -0.05]], "0": [["O", 1.32, -0.94, 1.41], ["O", 1.41, 1.33, -0.94], ["O", -1.33, 0.94, -1.41], ["O", -1.41, -1.32, 0.95], ["O", 0.94, -1.42, -1.33], ["O", -0.95, 1.42, 1.33], ["Dy", 2.25, 0.02, -2.6], ["Dy", 0.02, -2.6, 2.26], ["Dy", -0.02, 2.61, -2.25], ["Dy", 2.61, -2.25, -0.02], ["Dy", -2.26, -0.02, 2.61], ["Dy", -2.61, 2.26, 0.02], ["Dy", 2.97, 0.03, 2.63], ["Dy", -2.97, -0.03, -2.63], ["Dy", 2.63, 2.97, 0.03], ["Dy", -2.64, -2.97, -0.03]], "-1": [["O", -1.29, 0.92, -1.37], ["O", 1.29, -0.92, 1.37], ["O", -1.52, -1.37, 1.04], ["O", 1.52, 1.37, -1.04], ["O", 1.07, -1.54, -1.43], ["O", -1.07, 1.54, 1.43], ["Dy", -0.01, -2.58, 2.24], ["Dy", 0.01, 2.58, -2.24], ["Dy", 2.6, -2.26, -0.04], ["Dy", -2.6, 2.26, 0.04], ["Dy", 2.27, -0.01, -2.61], ["Dy", -2.27, 0.01, 2.61], ["Dy", 2.96, 0.03, 2.61], ["Dy", -2.96, -0.02, -2.61], ["Dy", -2.63, -2.97, 0.0], ["Dy", 2.63, 2.98, 0.0]], "-2": [["O", 0.43, 1.24, -1.33], ["O", 0.26, -1.27, 1.35], ["O", 0.09, -1.82, -1.68], ["Dy", 1.52, -2.52, -0.22], ["Dy", 1.87, -0.17, 2.43], ["O", -2.35, 1.51, 1.28], ["O", 2.7, 1.21, 0.83], ["Dy", 1.17, -0.22, -2.86], ["Dy", 1.52, 2.83, -0.2], ["O", -2.65, 1.07, -1.92], ["O", -2.84, -1.69, 1.03], ["O", 2.84, -1.23, -1.73], ["Dy", -1.19, -2.78, 2.05], ["Dy", -1.14, 2.45, -2.52], ["O", 0.26, 0.87, 3.59], ["O", 3.14, -1.67, 1.17]]}}}, "notes": {"on all the methods": ["Charges from +2 to −4 were calculated, in a supercell of 80 atoms whose images lie 10.6 Å apart. There, at one mean-value k-point, away from Γ, VASP relaxed 147 defect structures with PBEsol, and then, with r²SCAN, the best at each charge that the defect held. A relaxation stops, often at its first step in the second functional, once it is predicted to gain under 4 meV more in the first or 8 meV in the second (16 after its first step), and that gain is counted. One that runs out of steps may have up to 50 meV left. The size correction (after Kumagai and Oba) uses a static permittivity of 12.7. Of the structures in PBEsol, 40 began from random distortions on the reported site, at charges of +2, +1, 0, −1, −2 and −3, and two of these came to no usable end. Where PBEsol left other forms near the best there, the lowest few were relaxed in r²SCAN too. Last, eleven in PBEsol began from the best structure of a nearby charge. That stage found no clearly lower state that is counted. Since the first supercell's size can decide between close structures, three more of them, at charges of −1 and −2, were relaxed in r²SCAN in a larger one too. No clearly lower state came of that. After all that, two more structures on the reported site were supplied, since other runs of ours suggested a lower state or a further stable charge. At +2 there was one that we had relaxed from the same defect's structure in a like crystal. At +1 there was one that we had relaxed from the structure that was supplied at the next charge. Each was relaxed in r²SCAN in the first supercell and, if it was sound there, in the larger one, which decides. At +2 and +1 it gave no clearly lower state that is counted in r²SCAN. Each of two sites of Dy had its own search through the charges. The numbers here are for the site Dy1, on which the defect costs least in r²SCAN, to within 0.05 eV, at a charge of 0.", "The levels on the other site are only for information, and are from r²SCAN's energies in the first supercell, counted from HSE06's valence-band top. On Dy2 it costs 0.16 eV less in mid-gap, and has (+3/0) at 1.04 eV; (0/−1) at 1.73 eV; (−1/−2) at 3.34 eV.", "Only the nearest neighbours are listed, so longer bonds may be left out.", "An element's sites are numbered in the order in which the structure lists them.", "Every value leaves out spin–orbit coupling, which in r²SCAN narrows the host's gap by 0.02 eV (0%).", "The host was relaxed with its symmetry kept. On a coarser k-mesh that both codes took, VASP's gap with the supercell's PAW files differs from our DFT code's in HSE06 by +0.041 eV (+0.7%), and in DD-RSH-CAM by +0.044 eV (+0.7%). The conduction-band bottom is set by our DFT code's gap, so depths below it from VASP's cells would change by as much against VASP's own.", "DD-RSH-CAM's share of exact exchange comes from the electronic permittivity in r²SCAN, and wasn't made self-consistent. Fitted to the screening in the random-phase approximation on r²SCAN's bands, its inverse range is 1.41 Å⁻¹.", "The search can still miss a lower structure. In 91 settled defects of a random sample, twelve further random starting structures at each charge that they held lowered the least energy at some Fermi level by over 0.1 eV in 11, in r²SCAN's first supercell. The median of those falls was 0.4 eV (17% of the gap), and the largest 1.9 eV. Counting unstable charges too, 27 of 424 states fell by over 0.1 eV. This record's values include no such further random structures.", "Our DFT code ran the hybrids, and any G₀W₀, on VASP's lattice, where its own r²SCAN has this crystal under a pressure of 3.3 GPa. ", "To scale any error here, 0.1 eV is 1.8% of this crystal's gap in HSE06. The tests and other runs of ours that the methods' notes cite mostly used earlier builds of the programs."], "on r²SCAN": ["Aligned by the mean electrostatic potential, HSE06's valence-band top lies 0.75 eV below r²SCAN's, and its conduction-band bottom 0.18 eV above r²SCAN's, whose gap is 4.52 eV with the supercell's settings. The 4f electrons of Dy are held in the core, so any band edge, level or trapping that they would bring is left out. Unless it is said below, a deep level stays put while those edges move, so its depth changes by that edge's shift.", "With r²SCAN, VASP also relaxed the states that are stable or nearly so in a larger supercell, of 160 atoms whose images lie 15.0 Å apart, and corrected them likewise. That changed their energies by +0.01 eV at +2, 0.00 eV at +1, 0.00 eV at 0, +0.02 eV at −1 and −0.02 eV at −2. The results include those changes, while the structures and the relaxation that follows a capture are the first cell's. Any other charge takes the change of the nearest one that was repeated. Counting from the valence-band top, the first cell alone gave (+2/+1) at 0.55 eV; (+1/0) at 0.91 eV; (0/−1) at 2.17 eV; (−1/−2) at 3.30 eV.", "At a charge of −2, it has 3 O at 1.87 to 2.48 Å, where Dy had 6 O at 2.28 Å (of which 3 O are now 3.07 to 3.46 Å away), and lies 1.2 Å off the site. At a charge of −1, with one unpaired electron and 68% of the atoms' spin on one Cu, it has 6 O at 2.09 to 2.36 Å, where Dy had 6 O at 2.28 Å. At a charge of 0, with two unpaired electrons and 46% of the atoms' spin on one Cu, it has 6 O at 2.16 Å, where Dy had 6 O at 2.28 Å. At a charge of +1, with one unpaired electron and 82% of the atoms' spin on one Cu and two O, it has 6 O at 1.99 to 2.26 Å, where Dy had 6 O at 2.28 Å. At a charge of +2, it has 6 O at 2.02 Å, where Dy had 6 O at 2.28 Å.", "Of that relaxation, 0.33 eV is the correction for the cell's size, mostly for the ions' polarisation beyond it. The motion and its forces are only those within the cell. The two states' parabolas cross 0.52 eV up, which is the classical barrier to capture without light. Any error in HSE06's gap passes into these energies. With the atoms held, the captured hole's level lies near its band as the supercell's own run has that, which needn't be at the edge from which these energies count. So it may be mixed with that band's states, which would weaken the forces, and the phonons' energy, the Huang–Rhys factor and any emission's width aren't settled. This isn't the light of a transition within Cu's own d or f shells, which wasn't calculated. The hole is taken from its band's edge, though by this method it first traps itself in this crystal, by 0.48 eV, which would lower the zero-phonon line by as much. In our tests of an earlier version of this method in GaN, emission peaks were 0.15 to 0.9 eV too low, or 4 to 26% of its gap.", "Where Cu has a partly filled d or f shell, its levels are less sure, since r²SCAN misplaces such a shell.", "O₂ is taken as no richer than at 1000 K and 1 bar, and all else is at 0 K. With the Fermi level less than 1.61 eV below the conduction-band bottom its energy is below zero, so it would form until it had pushed the Fermi level back.", "The size correction reaches 2.3 eV in the first supercell, so the energy at a charge of −4 is less sure. The level (+2/+1) lies inside r²SCAN's own valence band, and would leave the gap if it moved with that edge to HSE06's. By this method, the last hole at a charge of +2 is bound hardly more deeply, if at all, than one that traps itself in the perfect crystal, which gains 0.48 eV with its self-interaction avoided. So it may belong or pass to the host, and that charge may not be stable. HSE06 often makes so wide a gap too narrow, by a few tenths of an eV or, in the widest, by over 2 eV, so levels may lie further from one edge or both than is given, and one just inside the true gap may be missed. The edges' error also passes into the formation energies of charged states, and of those with a shallow or localised carrier.", "The chemical potentials rest on energies at 0 K in r²SCAN, by our DFT code, of the elements, the host and any competing phases, each relaxed within its symmetry and searched for lower magnetic states in small cells. Those phases were picked from lists of known and predicted crystals by earlier calculations and learned potentials' estimates, so one may have been missed. Unmeasured cells that seem to be only the host with a little of the guest weren't counted.", "The potentials depend on a compound of which our lists have no measured structure. If it isn't really so stable, the defect would usually cost less.", "In our DFT code's runs too the 4f electrons of Dy were held in the core, which can put a potential that is counted from the metal some tenths of an eV off."], "on HSE06": ["Our DFT code then relaxed the perfect cell and twelve of the defect's structures in HSE06, on the same lattice. The perfect cell's atoms hardly moved. The valence-band top and the gap of 5.46 eV are HSE06's by our DFT code for the crystal's own cell, whose atoms were relaxed likewise, but on a k-mesh and with its symmetry kept. That widened the gap by 0.01 eV. The 4f electrons of Dy are held in the core, so any band edge, level or trapping that they would bring is left out.", "At each structure's end our DFT code searched for a lower electronic state, with the net spin free. The atoms were held in that search, so it can miss a state that is lower only once they have moved. For the states that count it found none more than 0.03 eV lower.", "At a charge of +2 the defect was also relaxed from the structure and spin that it has in DD-RSH-CAM, which gave no clearly lower state that it holds tightly. At a charge of +1 the defect was also relaxed from the structure and spin that it has in DD-RSH-CAM, which gave the state that counts, whose gain on relaxing is from there. At a charge of −2 the defect was also relaxed from the structure and spin that it has in DD-RSH-CAM, which gave no clearly lower state that it holds tightly. Last, this hybrid relaxed the defect straight from each supplied structure. At +2 that gave the state that counts, whose gain on relaxing is from there. At +1 that gave no clearly lower state that is counted.", "With r²SCAN, VASP also relaxed the states that are stable or nearly so in a larger supercell, of 160 atoms whose images lie 15.0 Å apart, and corrected them likewise. That changed their energies by +0.01 eV at +2, 0.00 eV at +1, 0.00 eV at 0, +0.02 eV at −1 and −0.02 eV at −2. HSE06 wasn't run in that cell, and its energies at those charges are given the same changes. Any other charge takes the change of the nearest one that was repeated. But the hybrid's state takes +0.02 eV at +2 instead, which is r²SCAN's change for another of its structures or spins.", "As the Fermi level rises through the gap, the defect's charge goes from +2 to 0, then −1, then −2. (+2/0) lies 0.64 eV above the valence-band top and 4.82 eV below the conduction-band bottom. It takes more than one electron at once (negative U), and there the charge +1 lies 0.14 eV higher. (0/−1) lies 1.72 eV above the valence-band top and 3.75 eV below the conduction-band bottom. (−1/−2) lies 3.60 eV above the valence-band top and 1.87 eV below the conduction-band bottom.", "At a charge of −2, it has 2 O at 1.88 Å, where Dy had 6 O at 2.28 Å (of which 4 O are now 2.52 to 3.36 Å away), and lies 1.1 Å off the site. At a charge of −1, with one unpaired electron and 78% of the atoms' spin on one Cu, it has 6 O at 2.08 to 2.35 Å, where Dy had 6 O at 2.28 Å. At a charge of 0, with two unpaired electrons and 51% of the atoms' spin on one Cu, it has 6 O at 2.09 Å, where Dy had 6 O at 2.28 Å. At a charge of +2, with two unpaired electrons and 51% of the atoms' spin on one Cu, it has 6 O at 1.92 to 2.14 Å, where Dy had 6 O at 2.28 Å, and lies 0.3 Å off the site, and 2 O atoms have moved 0.7 to 0.9 Å towards the defect's site, and two O have formed a bond of 1.50 Å.", "The defect's own relaxation in HSE06 gained 0.05 eV at +2, 0.39 eV at +1, 0.09 eV at 0, 0.02 eV at −1, 0.03 eV at −2, 0.01 eV at −3 and 0.02 eV at −4.", "At a charge of −2 the defect can capture a hole from the valence-band top, which frees 3.60 eV. The atoms then move, by 9.5 amu^½ Å in mass-weighted distance, and give 1.85 eV to phonons, so the emission peaks at 1.75 eV. Of that relaxation, 0.35 eV is the correction for the cell's size, mostly for the ions' polarisation beyond it. The motion and its forces are only those within the cell. By the forces that set off that motion, the phonons' mean energy is 35 meV, and so the Huang–Rhys factor is 53. That makes the band 0.60 eV wide at half its height in the cold, and 0.78 eV at 300 K. The two states' parabolas cross 0.41 eV up, which is the classical barrier to capture without light. Any error in HSE06's gap passes into these energies. Stiff modes rule the phonons' mean energy, so the Huang–Rhys factor is a lower bound. This isn't the light of a transition within Cu's own d or f shells, which wasn't calculated. This hybrid's light, as it's calculated here, wasn't checked against measurement.", "Where Cu has a partly filled d or f shell, its levels are less sure, since its starting structures and spins come mostly from semilocal functionals, and a hybrid too can misplace such a shell.", "HSE06 often makes so wide a gap too narrow, by a few tenths of an eV or, in the widest, by over 2 eV, so levels may lie further from one edge or both than is given, and one just inside the true gap may be missed.", "The search didn't go past a charge of +2, at which two O are bonded to each other. Such a state can often take a further hole, so a higher charge may be stable.", "At a charge of +2, some of the holes are in a bond between the host's own O atoms. In HSE06 the lowest such bond that we found in the perfect crystal, calculated likewise, has its own level (+2/0) 0.40 eV above the valence-band top. To move two of the defect's holes into one far away would cost 0.48 eV at +2."], "on DD-RSH-CAM": ["Our DFT code then relaxed the perfect cell and twelve of the defect's structures in DD-RSH-CAM, on the same lattice. The perfect cell's atoms hardly moved. The valence-band top and the gap of 6.73 eV are DD-RSH-CAM's by our DFT code for the crystal's own cell, whose atoms were relaxed likewise, but on a k-mesh and with its symmetry kept. That narrowed the gap by 0.01 eV. The 4f electrons of Dy are held in the core, so any band edge, level or trapping that they would bring is left out. DD-RSH-CAM's share of exact exchange falls from 100% at short range to 25% at long range, which is the inverse of the crystal's electronic permittivity, and is half way between at 0.3 Å.", "At each structure's end our DFT code searched for a lower electronic state, with the net spin free. The atoms were held in that search, so it can miss a state that is lower only once they have moved. For the states that count it found none more than 0.03 eV lower.", "At a charge of +2 the defect was also relaxed from the structure and spin that it has in HSE06, which gave a lower state than it had until then. At a charge of +1 the defect was also relaxed from the structure and spin that it has in HSE06, which gave no clearly lower state that it holds tightly. At a charge of −2 the defect was also relaxed from the structure and spin that it has in HSE06, which gave no clearly lower state that it holds tightly. Last, this hybrid relaxed the defect straight from each supplied structure. At +2 and +1 that gave the state that counts, whose gain on relaxing is from there.", "With r²SCAN, VASP also relaxed the states that are stable or nearly so in a larger supercell, of 160 atoms whose images lie 15.0 Å apart, and corrected them likewise. That changed their energies by +0.01 eV at +2, 0.00 eV at +1, 0.00 eV at 0, +0.02 eV at −1 and −0.02 eV at −2. DD-RSH-CAM wasn't run in that cell, and its energies at those charges are given the same changes. Any other charge takes the change of the nearest one that was repeated. But the hybrid's state takes +0.02 eV at +2 and +0.02 eV at +1 instead, which is r²SCAN's change for another of its structures or spins.", "As the Fermi level rises through the gap, the defect's charge goes from +2 to +1, then 0, then −1, then −2. (+2/+1) lies 1.45 eV above the valence-band top and 5.28 eV below the conduction-band bottom. (+1/0) lies 1.82 eV above the valence-band top and 4.90 eV below the conduction-band bottom. (0/−1) lies 2.10 eV above the valence-band top and 4.62 eV below the conduction-band bottom. (−1/−2) lies 5.65 eV above the valence-band top and 1.07 eV below the conduction-band bottom.", "At a charge of −2, it has 3 O at 2.14 to 2.21 Å, where Dy had 6 O at 2.28 Å (of which 3 O are now 2.75 to 2.87 Å away), and lies 0.6 Å off the site. At a charge of −1, with one unpaired electron and 90% of the atoms' spin on one Cu, it has 6 O at 2.07 to 2.33 Å, where Dy had 6 O at 2.28 Å. At a charge of 0, with two unpaired electrons and 66% of the atoms' spin on one Cu, it has 6 O at 2.07 Å, where Dy had 6 O at 2.28 Å. At a charge of +1, with one unpaired electron and 89% of the atoms' spin on one Cu, it has 6 O at 1.92 to 2.37 Å, where Dy had 6 O at 2.28 Å, and lies 0.4 Å off the site, and one O atom has moved 1.2 Å off its site, and two O have formed a bond of 1.46 Å. At a charge of +2, with two unpaired electrons and 66% of the atoms' spin on one Cu, it has 6 O at 1.89 to 2.09 Å, where Dy had 6 O at 2.28 Å, and lies 0.3 Å off the site, and 2 O atoms have moved 0.7 to 0.9 Å towards the defect's site, and two O have formed a bond of 1.48 Å.", "At a charge of −4 it can rearrange, but the best such structure that was found misses being stable by 0.64 eV where it comes nearest: it has 3 O at 2.44 Å and 3 Dy at 2.91 Å, where Dy had 6 O at 2.28 Å (of which 3 O are now 3.30 Å away), and lies 1.3 Å off the site.", "The defect's own relaxation in DD-RSH-CAM gained 0.19 eV at +2, 0.09 eV at +1, 0.28 eV at 0, 0.02 eV at −1, 0.16 eV at −2, 0.04 eV at −3 and 0.06 eV at −4.", "At a charge of 0 the defect can capture an electron from the conduction-band bottom, which frees 4.62 eV. The atoms then move, by 2.7 amu^½ Å in mass-weighted distance, and give 1.41 eV to phonons, so the emission peaks at 3.21 eV. Of that relaxation, 0.32 eV is the correction for the cell's size, mostly for the ions' polarisation beyond it. The motion and its forces are only those within the cell. By the forces that set off that motion, the phonons' mean energy is 62 meV, and so the Huang–Rhys factor is 23. That makes the band 0.70 eV wide at half its height in the cold, and 0.76 eV at 300 K. The two states' parabolas cross 1.8 eV up, which is the classical barrier to capture without light. Any error in DD-RSH-CAM's gap passes into these energies. Stiff modes rule the phonons' mean energy, so the Huang–Rhys factor is a lower bound. This isn't the light of a transition within Cu's own d or f shells, which wasn't calculated. This hybrid's light, as it's calculated here, wasn't checked against measurement.", "Where Cu has a partly filled d or f shell, its levels are less sure, since its starting structures and spins come mostly from semilocal functionals, and a hybrid too can misplace such a shell.", "In the study in r²SCAN, the last hole at a charge of +2 is bound hardly more deeply, if at all, than one that traps itself in the perfect crystal, which gains 0.48 eV with its self-interaction avoided. So it may belong or pass to the host, and that charge may not be stable. In our tests on oxides of Zn, Cd or main-group metals, DD-RSH-CAM's gap was usually wider than the measured one, in nine of them by 0.7 eV on average. So this gap may be too wide, and levels may lie nearer one edge or both than is given.", "The search didn't go past a charge of +2, at which two O are bonded to each other. Such a state can often take a further hole, so a higher charge may be stable."]}, "run_times": ["HSE06 single point, with a search for lower states, in our DFT code, 2 runs (80 atoms): 390 to 2,061 s each on 8 vCPUs (AMD EPYC, Intel Xeon).", "HSE06 relaxation, with a search for lower states, in our DFT code, 11 runs (80 atoms): 262 to 10,399 s each on 8 vCPUs (AMD EPYC, Intel Xeon).", "HSE06 band edges of the host in our DFT code (40 atoms): 62 s on 16 vCPUs (AMD EPYC).", "HSE06 relaxation of the host's own cell in our DFT code (40 atoms): 125 s on 8 vCPUs (AMD EPYC).", "HSE06 band edges of the host in our DFT code (40 atoms): 200 s on 8 vCPUs (Intel Xeon).", "DD-RSH-CAM single point, with a search for lower states, in our DFT code, 2 runs (80 atoms): 574 to 3,920 s each on 8 vCPUs (AMD EPYC).", "DD-RSH-CAM relaxation, with a search for lower states, in our DFT code, 12 runs (80 atoms): 232 to 18,966 s each on 8 vCPUs (AMD EPYC, Intel Xeon).", "DD-RSH-CAM band edges of the host in our DFT code (40 atoms): 78 s on 16 vCPUs (AMD EPYC).", "DD-RSH-CAM relaxation of the host's own cell in our DFT code (40 atoms): 244 s on 8 vCPUs (AMD EPYC).", "DD-RSH-CAM band edges of the host in our DFT code (40 atoms): 572 s on 8 vCPUs (Intel Xeon).", "HSE06 relaxation, with a search for lower states, in our DFT code, 2 runs (80 atoms): 39 to 41 s each on one H100.", "DD-RSH-CAM relaxation, with a search for lower states, in our DFT code, 2 runs (80 atoms): 59 to 71 s each on one H100.", "HSE06 single point of a reference in our DFT code, 2 runs (1 to 2 atoms): 31 to 38 s each on 8 vCPUs (AMD EPYC).", "r²SCAN single point, with a search for lower states, in our DFT code, 6 runs (80 atoms): 55 to 284 s each on 8 vCPUs (AMD EPYC).", "r²SCAN single point of a reference in our DFT code, 2 runs (1 to 2 atoms): 4 s each on 8 vCPUs (AMD EPYC).", "G₀W₀ of the host in our DFT code (40 atoms): 27 s on 16 vCPUs (Intel Xeon).", "G₀W₀ of a doped supercell in our DFT code, 2 runs (80 atoms): 162 to 164 s each on 16 vCPUs (Intel Xeon)."]}